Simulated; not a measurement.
{"material": "amorphous SiO₂/largely crystalline HfO₂ with an oxide layer of 75% Be and 25% Sr", "family": "dipole layers between amorphous silica and largely crystalline hafnia", "design": {"dopant": "Be", "codopant": "Sr", "share": 25}, "added_cations_1e14_per_cm2": {"Be": 5.44, "Sr": 1.81}, "method": "Learned potentials made this structure. NEP89 quenched the two films, and PET-MAD relaxed them, and then, with every mass set to 25 u, melted the middle of the stack at 5000 K, held it at 3200 K for 4.5 ps, cooled it to 1400 K in 9 ps and then to 100 K, and relaxed it. r²SCAN at 500 eV (PAW, Γ point, dipole correction) then relaxed it for up to 12 steps, towards 0.12 eV/Å. Atoms tagged 0 stayed where the potentials put them, and those tagged 2 moved as one body. The undoped stacks' and crystalline oxides' values were calculated beforehand in the DFT code, with the same PAW files. A threshold shift is the vacuum step of a blank, which is the same stack with a layer of HfO₂, less this stack's.", "check_against_measurements": "This method missed its check: for six elements, differences between mean shifts were 0.32 V off, where 0.25 was allowed and predicting no change gives 0.44. That supports a large change's direction, and not its size. The other quantities are unchecked. No measured shift was compared for Be. Measured with Sr alone, in other stacks: the most negative of five caps of unknown dose (Kirsch et al., Applied Physics Letters, 2008), whose shifts were 0.25 to 0.6 V in size (Sivasubramani et al., VLSI Symposium 2007).", "limits": "There is no silicon channel, gate metal or fixed charge, and the layer was put at the interface by hand. The potentials have no explicit long-range electrostatics. PET-MAD's energies favour large dipoles more than r²SCAN's do, so it probably exaggerates differences between layers. The slab's free faces can set its gap. The melt's height is fixed by an assumed volume for each oxide, which the added thickness mostly repeats.", "note": "This is one small glass. Its step scatters from glass to glass by 0.6 to 1.2 V, depending on the layer, so only the mean of many is a prediction. A state's shares are as the DFT code divides it among the atoms, and another division would give other shares.", "zero_of_the_shifts": "The blank only adds HfO₂ to HfO₂, which should shift nothing, yet its vacuum step lies 0.26 ± 0.05 V from that of the stack with no layer, for an unknown cause. So the zero of these shifts is unsure by about that much, and those from the blank were mostly more negative than the measured ones.", "threshold_shift_of_all_cells_V": {"mean": -0.321, "standard_error": 0.072, "cells": 128, "mean_from_the_stack_with_no_layer": -0.056}, "r2SCAN": {"vacuum_step_hafnia_less_silica_eV": -0.758, "slab_gap_eV": 4.48, "highest_filled_state_shares": {"Si": 0.01, "O": 0.95, "Hf": 0.03, "Be": 0.0, "Sr": 0.0}, "lowest_empty_state_shares": {"Si": 0.0, "O": 0.4, "Hf": 0.6, "Be": 0.0, "Sr": 0.0}, "threshold_shift_V": -1.263, "largest_force_left_eV_per_angstrom": 0.103, "dopants": {"Be": {"effective_coordination_number": 3.2, "oxygen_bond_angstrom": 1.584, "share_of_its_oxygens_on_Si": 0.4, "share_of_its_oxygens_on_Hf": 0.73}, "Sr": {"effective_coordination_number": 5.49, "oxygen_bond_angstrom": 2.589, "share_of_its_oxygens_on_Si": 0.5, "share_of_its_oxygens_on_Hf": 0.67}}, "Si_O_Si_bridges": 42, "oxygens_on_one_Si": 12, "O_O_bonds": 0}, "structure_from_the_learned_potentials": {"cell_angstrom": [10.5, 10.5, 28.0], "elements": "Si O O Si O O Si O O O O O O O O O O O Si Si O Si O O O O Si Si O O Si O O Si Si O Si O Si Si O O O O Si Si O O O O O O O Si Si O O O Si Si Si O O Si O O O Si O O O Si O Hf Hf O Hf O O O Hf O O Hf O O O O O O Hf Hf Hf O O O O Hf O Hf Hf O O Hf Hf O O Hf O Hf Hf O Hf O Hf O Hf O O O O O Hf O O Hf O O O Hf O O O O O O O O O O O Hf O Hf O O O Be O Be Be O Be O Sr Sr O Be Be O", "tags": "1101100101110010011011110110010001000101000001111001001000110110100010101112221221122122211212112222111212211222211211112211221211212112212211121111111111111111", "positions_angstrom": [[5.213, 9.445, 11.01], [3.455, 6.661, 9.855], [6.627, 9.704, 5.475], [0.927, 9.672, 12.307], [7.971, 6.068, 12.407], [6.718, 4.893, 7.669], [4.509, 2.993, 8.382], [5.883, 2.928, 9.234], [7.6, 8.615, 7.767], [1.368, 2.456, 12.984], [8.757, 4.138, 15.108], [6.546, 9.589, 10.106], [5.556, 5.339, 5.332], [1.045, 4.351, 5.993], [4.01, 9.865, 9.973], [8.348, 3.036, 8.332], [1.243, 9.675, 5.606], [7.582, 4.654, 10.244], [10.437, 2.066, 12.332], [0.204, 8.68, 6.382], [5.2, 10.325, 12.318], [7.078, 9.258, 15.319], [3.84, 1.677, 12.917], [4.844, 8.002, 11.566], [4.457, 6.346, 7.451], [10.419, 0.456, 12.17], [4.069, 6.615, 11.36], [7.862, 9.688, 6.552], [9.864, 2.401, 6.295], [10.34, 2.734, 10.827], [4.021, 10.445, 8.492], [7.293, 3.114, 5.884], [2.915, 6.08, 5.359], [0.9, 2.179, 9.697], [3.371, 5.82, 8.514], [4.822, 3.277, 6.803], [7.117, 3.914, 8.913], [0.422, 0.685, 9.272], [1.555, 5.878, 6.248], [7.054, 5.943, 11.103], [3.652, 4.265, 8.932], [3.831, 10.454, 5.371], [1.917, 5.953, 7.829], [3.85, 1.557, 8.581], [6.113, 4.17, 6.33], [2.749, 2.547, 12.11], [7.361, 7.16, 10.031], [6.363, 0.196, 15.069], [9.369, 2.784, 13.302], [1.891, 1.73, 6.224], [5.171, 9.845, 7.51], [2.766, 6.455, 12.307], [8.015, 0.734, 7.041], [0.844, 2.901, 6.729], [10.182, 9.201, 14.79], [9.223, 9.119, 5.874], [2.683, 10.059, 7.656], [0.941, 3.118, 8.342], [0.088, 9.606, 9.449], [7.63, 8.624, 9.404], [2.395, 0.167, 6.169], [5.452, 5.665, 11.458], [0.179, 8.544, 13.27], [8.362, 2.306, 6.861], [0.946, 9.036, 10.766], [4.749, 7.971, 5.453], [0.517, 7.113, 5.991], [4.431, 6.442, 5.837], [9.075, 9.21, 9.876], [0.293, 8.938, 7.99], [2.29, 2.091, 10.593], [5.069, 9.499, 5.911], [0.68, 4.995, 13.906], [3.472, 0.037, 17.286], [6.329, 2.017, 18.582], [3.678, 9.221, 20.849], [4.796, 7.473, 21.137], [6.161, 0.47, 22.61], [0.702, 10.426, 14.878], [3.677, 5.727, 20.849], [4.794, 0.472, 21.135], [5.233, 2.145, 16.808], [7.675, 8.968, 16.854], [7.459, 9.216, 22.238], [3.678, 2.224, 20.847], [2.343, 6.95, 17.306], [8.929, 5.719, 20.849], [6.205, 2.216, 20.651], [8.603, 0.466, 22.66], [10.182, 2.514, 16.911], [9.062, 4.115, 17.172], [2.211, 9.22, 22.242], [1.13, 5.862, 18.506], [3.354, 3.974, 22.661], [2.155, 4.211, 18.113], [4.992, 3.91, 18.98], [8.603, 3.964, 22.659], [4.793, 3.975, 21.135], [8.608, 7.468, 22.666], [7.456, 2.215, 22.236], [2.722, 5.004, 13.842], [4.915, 5.547, 16.964], [4.001, 6.292, 14.612], [2.208, 2.222, 22.237], [3.844, 3.704, 17.204], [0.912, 3.972, 22.611], [8.93, 9.216, 20.849], [8.974, 7.432, 17.46], [6.567, 2.982, 14.165], [10.047, 7.468, 21.141], [10.043, 3.967, 21.136], [0.959, 9.211, 20.658], [7.458, 5.717, 22.238], [7.596, 7.488, 18.93], [6.388, 9.177, 18.567], [3.36, 7.474, 22.668], [0.85, 2.27, 18.459], [7.687, 5.913, 16.954], [10.48, 8.272, 16.12], [2.692, 1.85, 17.757], [6.207, 9.214, 20.654], [6.166, 7.468, 22.611], [4.158, 7.428, 16.206], [7.412, 0.438, 18.603], [6.162, 3.971, 22.61], [2.208, 5.723, 22.241], [10.379, 7.564, 18.967], [0.955, 2.216, 20.653], [7.46, 3.68, 18.266], [5.115, 1.742, 14.76], [6.206, 5.718, 20.653], [0.087, 0.458, 19.064], [0.956, 5.716, 20.656], [10.249, 4.029, 19.023], [2.406, 9.954, 12.921], [3.354, 0.474, 22.66], [8.928, 2.215, 20.845], [1.892, 9.476, 17.921], [0.917, 7.467, 22.616], [0.912, 0.472, 22.611], [4.83, 0.423, 18.974], [6.266, 5.761, 18.52], [5.079, 7.37, 19.0], [10.044, 0.466, 21.136], [3.632, 3.61, 15.165], [3.438, 0.592, 15.323], [8.566, 9.277, 14.55], [0.897, 9.628, 19.092], [4.948, 9.143, 17.112], [10.029, 4.04, 14.218], [3.789, 0.153, 12.702], [2.686, 8.766, 15.622], [2.274, 10.103, 14.749], [6.102, 7.976, 15.056], [6.549, 5.638, 14.479], [10.43, 6.449, 12.065], [10.24, 5.767, 17.083], [1.608, 8.341, 16.739], [8.059, 3.056, 14.185], [3.289, 4.03, 12.209]]}, "structure_after_r2SCAN": {"cell_angstrom": [10.5, 10.5, 28.0], "elements": "Si O O Si O O Si O O O O O O O O O O O Si Si O Si O O O O Si Si O O Si O O Si Si O Si O Si Si O O O O Si Si O O O O O O O Si Si O O O Si Si Si O O Si O O O Si O O O Si O Hf Hf O Hf O O O Hf O O Hf O O O O O O Hf Hf Hf O O O O Hf O Hf Hf O O Hf Hf O O Hf O Hf Hf O Hf O Hf O Hf O O O O O Hf O O Hf O O O Hf O O O O O O O O O O O Hf O Hf O O O Be O Be Be O Be O Sr Sr O Be Be O", "tags": "1101100101110010011011110110010001000101000001111001001000110110100010101112221221122122211212112222111212211222211211112211221211212112212211121111111111111111", "positions_angstrom": [[5.217, 9.569, 11.014], [3.502, 6.776, 9.769], [6.627, 9.704, 5.475], [0.844, 9.987, 12.245], [7.866, 6.258, 12.342], [6.718, 4.893, 7.669], [4.509, 2.993, 8.382], [5.888, 2.917, 9.218], [7.6, 8.615, 7.767], [1.236, 2.708, 12.916], [8.544, 4.652, 14.884], [6.57, 9.684, 10.115], [5.556, 5.339, 5.332], [1.045, 4.351, 5.993], [4.001, 9.848, 9.954], [8.348, 3.036, 8.332], [1.243, 9.675, 5.606], [7.51, 4.69, 10.251], [10.293, 2.33, 12.28], [0.204, 8.68, 6.382], [5.113, 10.547, 12.237], [6.892, 9.786, 15.108], [3.8, 2.036, 12.722], [4.938, 8.105, 11.578], [4.457, 6.346, 7.451], [10.281, 0.719, 12.048], [4.047, 6.795, 11.289], [7.862, 9.688, 6.552], [9.864, 2.401, 6.295], [10.218, 2.918, 10.741], [4.021, 10.445, 8.492], [7.293, 3.114, 5.884], [2.915, 6.08, 5.359], [0.767, 2.233, 9.688], [3.371, 5.82, 8.514], [4.822, 3.277, 6.803], [7.117, 3.914, 8.913], [0.244, 0.761, 9.211], [1.555, 5.878, 6.248], [6.953, 6.003, 11.057], [3.652, 4.265, 8.932], [3.831, 10.454, 5.371], [1.917, 5.953, 7.829], [3.85, 1.557, 8.581], [6.113, 4.17, 6.33], [2.592, 2.829, 12.007], [7.224, 7.179, 9.938], [6.208, 0.734, 14.867], [9.228, 3.118, 13.206], [1.891, 1.73, 6.224], [5.171, 9.845, 7.51], [2.684, 6.794, 12.152], [8.015, 0.734, 7.041], [0.844, 2.901, 6.729], [10.006, 9.704, 14.638], [9.223, 9.119, 5.874], [2.683, 10.059, 7.656], [0.941, 3.118, 8.342], [0.032, 9.667, 9.418], [7.579, 8.648, 9.398], [2.395, 0.167, 6.169], [5.354, 5.745, 11.432], [0.08, 8.895, 13.23], [8.362, 2.306, 6.861], [0.915, 9.24, 10.755], [4.749, 7.971, 5.453], [0.517, 7.113, 5.991], [4.431, 6.442, 5.837], [9.072, 9.108, 9.887], [0.293, 8.938, 7.99], [2.159, 2.169, 10.56], [5.069, 9.499, 5.911], [0.505, 5.363, 13.72], [3.286, 0.628, 17.102], [6.15, 2.616, 18.38], [3.439, 9.847, 20.624], [4.556, 8.098, 20.912], [5.922, 1.095, 22.385], [0.505, 10.952, 14.642], [3.438, 6.352, 20.624], [4.554, 1.097, 20.91], [5.065, 2.721, 16.617], [7.483, 9.555, 16.647], [7.22, 9.841, 22.013], [3.439, 2.849, 20.622], [2.136, 7.562, 17.175], [8.69, 6.344, 20.624], [5.966, 2.841, 20.426], [8.364, 1.091, 22.435], [10.054, 3.162, 16.644], [8.861, 4.715, 16.941], [1.971, 9.845, 22.017], [0.893, 6.45, 18.299], [3.115, 4.599, 22.436], [1.936, 4.814, 17.844], [4.77, 4.511, 18.762], [8.364, 4.59, 22.434], [4.554, 4.6, 20.91], [8.369, 8.093, 22.441], [7.216, 2.84, 22.011], [2.524, 5.414, 13.678], [4.73, 6.108, 16.751], [3.67, 6.808, 14.508], [1.969, 2.848, 22.012], [3.654, 4.267, 17.012], [0.673, 4.598, 22.386], [8.691, 9.841, 20.623], [8.759, 8.016, 17.259], [6.379, 3.505, 13.925], [9.808, 8.093, 20.916], [9.804, 4.592, 20.911], [0.72, 9.836, 20.433], [7.219, 6.342, 22.013], [7.363, 8.086, 18.72], [6.189, 9.792, 18.345], [3.12, 8.1, 22.443], [0.662, 2.907, 18.227], [7.484, 6.489, 16.743], [10.3, 8.881, 16.022], [2.513, 2.453, 17.563], [5.967, 9.839, 20.429], [5.927, 8.093, 22.386], [3.932, 7.992, 16.05], [7.224, 1.041, 18.392], [5.923, 4.596, 22.384], [1.968, 6.348, 22.016], [10.134, 8.126, 18.765], [0.716, 2.841, 20.428], [7.268, 4.272, 18.059], [4.955, 2.281, 14.582], [5.967, 6.343, 20.428], [-0.14, 1.101, 18.829], [0.717, 6.342, 20.43], [10.025, 4.643, 18.793], [2.313, 10.355, 12.817], [3.115, 1.099, 22.435], [8.688, 2.84, 20.62], [1.71, 10.093, 17.774], [0.677, 8.092, 22.391], [0.673, 1.097, 22.386], [4.631, 1.035, 18.758], [6.053, 6.361, 18.307], [4.843, 7.968, 18.744], [9.805, 1.092, 20.911], [3.513, 4.095, 14.948], [3.25, 1.156, 15.139], [8.396, 9.753, 14.341], [0.702, 10.315, 18.898], [4.764, 9.747, 16.891], [9.848, 4.432, 14.062], [3.727, 0.494, 12.573], [2.478, 9.357, 15.491], [2.094, 10.653, 14.594], [5.911, 8.505, 14.867], [6.314, 6.122, 14.374], [10.239, 6.859, 11.917], [10.033, 6.361, 16.843], [1.42, 8.947, 16.625], [7.869, 3.564, 13.96], [2.994, 4.357, 12.025]]}, "run_times": ["melt and quench of 2 cells with the learned potential PET-MAD, 64 runs (160 atoms): 2,404 to 5,234 s each on 4 vCPUs (AMD EPYC, Intel Xeon).", "r²SCAN relaxation, 128 runs (160 atoms): 104 to 851 s each on 16 vCPUs (AMD EPYC, Intel Xeon).", "HSE06 single point, 4 runs (160 atoms): 372 to 573 s each on 16 vCPUs (AMD EPYC, Intel Xeon)."]}